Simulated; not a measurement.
{"formula": "CsFeTi2O6", "space_group": "C2/c", "property": "magnetic ground state among collinear orders", "method": {"name": "r²SCAN+U (U = 2.5 eV on Fe and 1.4 eV on Ti)", "program": "dft", "known_error": "On oxides and halides with a U in our tests, it told rightly whether a magnet has a net moment or is an antiferromagnet in 158 of 184, missed measured ordered moments by 0.3 μB on average, and gave an order to 10 of 11 that really have none. Its competing phases and elements may have used any of our builds. Put on one zero, their energies agreed within 0.13 meV per atom in nine of ten, but about one magnetic run in fifty ended in another state."}, "notes": ["The moments are spins alone, and a site's is that within a sphere whose radius is about 0.4 of its atom's shortest bond.", "A label such as O1 counts that element's sites, in the structure's order.", "In our tests on oxides, the gap in r²SCAN with a U missed measured ones by 0.5 eV on average, and was about as often too wide as too narrow."], "caution": "Some of these results are doubtful; see the notes after them.", "structure": {"cell": {"a": 9.045, "b": 12.47, "c": 6.255, "beta": 109.05}, "sites": [["Cs", "4e", 0, 0.1005, 0.25], ["Fe", "4e", 0, 0.7844, 0.25], ["Ti", "8f", 0.1355, 0.4217, 0.1385], ["O", "8f", 0.0475, 0.2978, 0.0104], ["O", "8f", 0.1231, 0.4721, 0.4262], ["O", "8f", 0.1608, 0.1164, 0.7672]], "relaxed_in": "r²SCAN+U (U = 2.5 eV on Fe and 1.4 eV on Ti)", "starting_structure": "a calculated one from the Alexandria database"}, "values": {"magnetic_order": "antiferromagnetic", "kind_of_order_is_decided_in_this_method": true, "net_moment_μB_per_formula_unit": 0.0, "site_moments_μB": {"Fe": [3.75, -3.75], "O1": [0.13, -0.13], "O3": [0.12, -0.12]}, "list_of_orders": [{"order": "the ground state's order (spins opposed in all of the Fe–Fe pairs at 4.66 Å, half at 6.22 Å and all at 6.25 Å)", "energy_meV_per_magnetic_atom": -3.5}, {"order": "spins opposed in all of the Fe–Fe pairs at 4.66 Å, none at 6.22 Å and none at 6.25 Å", "energy_meV_per_magnetic_atom": -2.5}, {"order": "spins opposed in all of the Fe–Fe pairs at 4.66 Å, all at 6.22 Å and none at 6.25 Å", "energy_meV_per_magnetic_atom": -2.5}, {"order": "spins opposed in half of the Fe–Fe pairs at 4.66 Å, half at 6.22 Å and all at 6.25 Å", "energy_meV_per_magnetic_atom": -2.3}, {"order": "parallel spins", "energy_meV_per_magnetic_atom": 0}]}, "ground_state": {"method": "r²SCAN+U", "program": "dft", "energy_above_hull_meV_per_atom": 89}, "notes_on_the_results": {"notes": ["By their coarse meshes of k-points, the list's energies can be several meV off.", "Spins are opposed in all of the Fe–Fe pairs at 4.66 Å and in half at 6.22 Å. The spins form alternating (111) layers, 4.0 Å apart.", "This is the lowest state found from ten collinear starts. The list's distances and energies, per Fe, are from rougher runs with fewer k-points, on the structure relaxed from parallel spins. With the full k-points, and relaxed only where that promised a gain, this state lies 3.5 meV per Fe below parallel spins. Relaxing this order promised next to no gain, so its structure is the one to which the parallel start relaxed. The list leaves out further states, from −1.6 up."]}}